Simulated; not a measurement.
{"film": "amorphous In–Hf oxide (In:Hf = 5:1)", "defect": "one H in an oxygen vacancy", "series": "Single H atoms in oxygen vacancies in amorphous In–Hf oxide (In:Hf = 5:1), from site to site", "method": "Plane-wave PAW DFT in our DFT code, at the one k-point (¼, ¼, ¼) and at the film's own fixed lattice. r²SCAN found the structures, with the middle of a smooth cutoff at 330 eV in the searches and then at 540 eV. HSE06, DD-PBE0 and HISS are single points at those structures, at 510 eV. DD-PBE0 has 1/ε∞ = 0.243 of exact exchange, by the film's calculated ε∞, and HISS is a double range-separated hybrid. An even number of electrons was relaxed without spin, and then tested for a lower magnetic state in r²SCAN, but in the hybrids only at saddles with a narrow gap. \"HSE06, relaxed\" is no single point, but has each structure converged again in HSE06. At each charge DFT relaxed starting structures about the site, and for a full shell that stayed there a learned potential proposed more. The lowest form at the site was taken, which needn't be the lowest in the cell. Where hops were searched, it then settled, step by step, into any lower minimum that it reaches with its electrons kept, either over less than 0.2 eV or, if that minimum is no hop away, by a way no higher than its lowest hop. Values are for the settled form unless they say otherwise. Only forms with the H on metal were searched, and a hydroxyl beside trapped electrons may lie lower, as one did by 1.1 eV in r²SCAN in a cell of amorphous SnO₂. Further electrons count as the defect's if a metal within 4.2 Å of the H has a good share of them, so their trap may be a new bond beside it. Some starts at −1 moved metals, an O or the H by 1 to 3 Å to make room for one, and how fast such a form arises is unknown. The learned potential followed up only the first round of those starts, and only where that gave a new or lower form. A formation energy has the Fermi level at the conduction edge, counts O from ½O₂ and H from ½H₂ at rest, and has Kumagai and Oba's correction for a charge's images. A level (q/q′) is the Fermi level at which those charges tie. Levels are counted from the same method's conduction edge in the perfect cell, with its atoms at rest, so a negative one is in the gap and a positive one in the band. That edge is at Γ, from a 2×2×2 mesh. Electrons that spread over more than a quarter of the atoms are the band's, and give no value. Atoms' shares and charges, lengths and harmonic wavenumbers are r²SCAN's. A free energy adds the ideal gas and three modes for each atom that comes or goes, and no other change in the film's vibrations or edges. To see whether the glass itself had relaxed, each full shell's form was undone, with any missing O put back in the best of up to 25 holes. A form one hop away wasn't, and may include such a gain. It's the end of one of the lowest few hops, and others may end lower. A metal counts as bonded to O and to H within 2.65 and 2.45 Å for In and 2.75 and 2.45 Å for Hf. A bond to O is broken or made if it passes that by 0.15 Å on both sides. Coordinates are in Å from the O, the vacant site, the H or the middle of two H.", "film's_making": "The film is modelled by 6 cubic and periodic cells of 155 atoms, with no surface and no hydrogen of their own. They're fully oxidised (In at +3, Hf at +4), so no cation dopes them, and they have no carriers. A learned potential cooled each from a melt, at 30 K/ps from 1,900 to 700 K, at no pressure. Its cations began mixed at random, and cells so small can't show whether they would separate. 5 more of this film's cells were dropped for beginning to crystallise. r²SCAN relaxed the cells to zero pressure, though a cube keeps a shear stress, mostly of 1 to 2 GPa, and aged them: it put a vacancy (neutral, and +2) or a proton at each O, or a hydride beside each metal atom, relaxed, undid that and relaxed again, and kept forms that were over 0.04 eV lower with no O–O or metal–metal bond. A wider search can still find lower ones. A sputtered or ALD film isn't made so, and its structure may differ.", "known_errors": "A random sample of defects was repeated, across some tens of amorphous oxides of In or Sn with various other cations. At the same structures, 34 r²SCAN levels differed in VASP by 0.03 eV, and 70 formation energies by 0.05 (root mean squares; 2 and 4% of the gap). From each method's conduction edge, 136 levels lay on average 0.53 eV higher in r²SCAN than in the RPA with G₀W₀'s edge, and 0.38 higher in HSE06 (20 and 14% of G₀W₀'s gap). DD-PBE0's and HISS's differed from the RPA's by 2 and 4% of it (root mean squares), though their gaps are 19 and 23% wider. None of those was a one-electron level, or that of a hydroxyl's own search. The following tests are of the same methods in amorphous In–Ga–Zn oxides, and not in this film. At 34 sites r²SCAN's search was repeated with twice the effort and another seed. Of their 60 forms, 49 kept their energy within 0.05 eV. Seven came out lower, by up to 0.4 eV (about 30% of r²SCAN's gap), and four higher, by up to 0.75. Forms in five compositions were relaxed again in cells eight times as large, in r²SCAN at the lower cutoff and with no new search. Some bare vacancies then gave their electrons to the band, and fell by 0.4 to 1.5 eV (30% of r²SCAN's gap or more), so the small cell can hold forms that a film wouldn't. They were all three neutral ones whose filled level lay within 0.3 eV of the conduction edge, three of 13 from there to 0.7, and seven of nine at +1 within 0.6, but none of 13 deeper forms. With electrons kept at the defect, 39 levels moved by 0.05 eV (root mean square; 4% of that gap), and 81 formation energies by 0.06, but 20 others, in which more than five atoms move over 0.5 Å, by 0.18 (15%). Those tests were made before starts that rearrange the film were added at −1. With about twice the starts, that form's energy then stayed within 0.05 eV at 11 of 16 sites, fell at two, by up to 0.7 eV (about half of r²SCAN's gap), and rose at three, by up to 0.5. In cells eight times as large, 20 forms with two electrons trapped beside one H were relaxed again too. Five of the nine whose filled level lay over r²SCAN's conduction edge or within 0.3 eV of it gave them to the band, but none of 11 deeper ones. With their electrons kept, their levels moved by 0.05 eV (root mean square; 3% of r²SCAN's gap).", "lab_check": "Nothing that this method gives for defects in this film has been checked against measurements. Against six measured amorphous oxides with Sn or Mg, HSE06's gaps were on average 31% too narrow, and HISS's and DD-PBE0's 12 and 15% off (root mean squares). What follows is of the same method in oxides of In, Ga and Zn alone. We found no measured thermodynamic level or formation energy of this defect in an amorphous film, so those and their trends with composition are unchecked. In crystalline ZnO, r²SCAN makes H on an O site a shallow donor, as is observed. Five of hydrogen's harmonic wavenumbers in crystalline ZnO and In₂O₃ were 5.3% from measured ones in r²SCAN (root mean square, with the stretches' anharmonicity taken out), which just misses our bar of 5%. This defect's two were 8% low and 5% high. HSE06's gap of amorphous InGaZnO₄ is 21% under measured ones, and DD-PBE0's and HISS's are 8 to 9% over.", "cell": {"atoms": "In50 Hf10 O95", "side_Å": 12.59, "film's_density_g/cm³": 7.47}, "site": "cell 5, site 134 (In4), an O that was chosen at random, apart from its cell's others", "that_O_in_the_perfect_film": {"its_metals_(and_how_many_O_each_has)": "In at 2.10 Å (6 O), In at 2.14 Å (6 O), In at 2.22 Å (6 O), In at 2.29 Å (6 O)", "Bader_charge_e": -1.28, "electron's_potential_energy_over_the_mean_at_O_eV": -0.45, "atoms_within_3.5_Å_xyz": "O 0.00 0.00 0.00; In 1.22 1.15 1.27; In 1.06 -1.84 0.27; In -0.11 0.22 -2.20; In -2.28 -0.01 0.27; O 0.92 -1.62 -2.00; O -2.11 -0.48 -1.79; O 0.80 -0.67 2.63; O -2.06 2.17 0.05; O -2.09 -2.12 0.81; O -2.10 0.38 2.34; O 1.15 3.00 0.28; O 3.00 1.16 -0.21; In -1.21 -1.61 2.77"}, "cell's_gap_eV": {"r²SCAN": 1.55, "HSE06": 2.49, "DD-PBE0": 3.13, "HISS": 3.42, "HSE06, relaxed": 2.54}, "calculated_static_permittivity_in_the_correction": 18.2, "charges": [{"charge": "+1", "starting_structures": "28", "hydrogen_is": "H on metal", "hydrogen": [{"nearest_O_Å": 2.586, "its_metals": "In at 1.89 Å (5 O), In at 2.10 Å (5 O)", "Bader_charge_e": -0.5}], "from_the_chosen_site_Å": 0.53, "film's_change": {"furthest_move": "O by 0.64 Å", "move_over_0.5_Å": "1 O", "bonds_broken": "1 In–O", "bonds_made": "1 In–O"}, "atoms_within_3.5_Å_xyz": "H 0.00 0.00 0.00; In 1.14 0.71 1.33; In -0.20 -0.21 -2.08; In -2.46 -0.43 0.48; O 0.68 -2.03 -1.45; In 0.84 -2.37 0.67; O -2.13 1.71 0.26; O 0.67 -1.10 2.51; O -2.19 -0.86 -1.56; O 1.12 2.61 0.44; O 2.91 0.71 -0.03; O -1.62 -2.39 0.82; In -0.43 2.92 -0.87; O 1.53 0.80 -2.70; O -1.22 1.68 -2.46; O 0.10 1.68 2.89; O -2.21 -0.08 2.53", "H's_wavenumbers_cm⁻¹": [1388, 729, 663], "formation_energy_eV": {"r²SCAN": 3.35, "HSE06": 3.27, "DD-PBE0": 3.56, "HISS": 3.88, "HSE06, relaxed": 3.3}, "of_which_the_images'_correction_in_r²SCAN_eV": 0.06, "a_lower_form_one_hop_away": {"hop": "H moves among the metals", "barrier_in_r²SCAN_eV": 1.85, "formation_energy_eV": {"r²SCAN": 2.93, "HSE06": 2.82, "DD-PBE0": 3.12, "HISS": 3.34, "HSE06, relaxed": 2.86}}, "to_add_for_a_free_energy_eV": {"for its O, against 0.2 bar of O₂": {"100 °C": -0.39}, "for its H, against 0.05 bar of H₂": {"100 °C": 0.29}, "note": "Those two gases can't be in equilibrium together. In H₂, water sets a far lower potential for O, which wasn't calculated."}}, {"charge": "0", "starting_structures": "10, of which 7 gave electrons to the conduction band", "hydrogen_is": "H on metal", "hydrogen": [{"nearest_O_Å": 2.61, "its_metals": "In at 1.86 Å (4 O), In at 2.13 Å (5 O)", "Bader_charge_e": -0.48}], "trapped_electrons": {"of_the_highest_filled_level": "In with 4 O has 19% (and gains 0.42 e), In with 5 O has 18% (and gains 0.27 e)", "closest_of_those_metals": "In–In at 3.16 Å, against 3.40 in the perfect film"}, "from_the_chosen_site_Å": 0.6, "film's_change": {"furthest_move": "O by 1.69 Å", "move_over_0.5_Å": "3 O", "bonds_broken": "6 In–O", "bonds_made": "2 In–O"}, "trapped_electrons'_Kohn–Sham_level_eV": {"r²SCAN": -0.67, "HSE06": -1.2, "DD-PBE0": -1.82, "HISS": -1.82, "HSE06, relaxed": -1.13}, "formation_energy_eV": {"r²SCAN": 4.74, "HSE06": 4.49, "DD-PBE0": 4.5, "HISS": 4.78, "HSE06, relaxed": 4.49}}, {"charge": "−1", "starting_structures": "108, of which 57 gave electrons to the conduction band, 6 trapped their charge elsewhere in the film and 2 went to another place or bonding", "hydrogen_is": "H on metal", "hydrogen": [{"nearest_O_Å": 2.665, "its_metals": "In at 1.86 Å (4 O), In at 2.10 Å (5 O)", "Bader_charge_e": -0.48}], "trapped_electrons": {"of_the_highest_filled_level": "In with 5 O has 19% (and gains 0.57 e), In with 4 O has 16% (and gains 0.56 e)", "closest_of_those_metals": "In–In at 2.89 Å, against 3.40 in the perfect film"}, "from_the_chosen_site_Å": 0.63, "film's_change": {"furthest_move": "O by 1.81 Å", "move_over_0.5_Å": "3 O", "bonds_broken": "6 In–O", "bonds_made": "2 In–O"}, "atoms_within_3.5_Å_xyz": "H 0.00 0.00 0.00; In 0.00 -0.39 -1.82; In 1.20 0.61 1.62; O -2.00 1.72 0.38; In -2.62 -0.46 0.35; O 0.83 -2.24 -1.25; O 1.11 2.42 0.67; O 0.80 -1.29 2.40; In -0.34 2.73 -0.75; O 2.87 0.52 -0.10; In 1.24 -2.55 0.73; O -1.07 1.48 -2.35; O -1.82 -2.46 0.72; O -2.16 -0.22 2.46; O 1.58 0.50 -2.87", "H's_wavenumbers_cm⁻¹": [1376, 740, 671], "trapped_electrons'_Kohn–Sham_level_eV": {"r²SCAN": -0.68, "HSE06": -1.23, "DD-PBE0": -1.85, "HISS": -1.8, "HSE06, relaxed": -1.34}, "formation_energy_eV": {"r²SCAN": 4.45, "HSE06": 3.97, "DD-PBE0": 3.69, "HISS": 3.87, "HSE06, relaxed": 3.94}, "of_which_the_images'_correction_in_r²SCAN_eV": 0.05, "to_add_for_a_free_energy_eV": {"for its O, against 0.2 bar of O₂": {"100 °C": -0.39}, "for its H, against 0.05 bar of H₂": {"100 °C": 0.29}, "note": "Those two gases can't be in equilibrium together. In H₂, water sets a far lower potential for O, which wasn't calculated."}}], "level_(+1/−1)_from_the_conduction_edge_eV": {"r²SCAN": 0.55, "HSE06": 0.35, "DD-PBE0": 0.06, "HISS": 0.0, "HSE06, relaxed": 0.32}, "that_level_with_the_lower_forms_one_hop_away_eV": {"r²SCAN": 0.76, "HSE06": 0.58, "DD-PBE0": 0.28, "HISS": 0.26, "HSE06, relaxed": 0.54}, "stable_charge_at_the_conduction_edge,_before_any_hop": {"r²SCAN": "+1", "HSE06": "+1", "DD-PBE0": "+1", "HISS": "−1", "HSE06, relaxed": "+1"}, "those_methods_agree_on_it": false, "formation_energy_of_this_site's_vacancy_with_no_H,_before_any_settling_elsewhere,_by_charge_eV": {"+2": {"r²SCAN": 3.73, "HSE06": 3.71, "DD-PBE0": 4.31, "HISS": 4.72}, "0": {"r²SCAN": 3.71, "HSE06": 3.33, "DD-PBE0": 3.35, "HISS": 3.68, "HSE06, relaxed": 3.32}}, "energy_of_filling_it_from_H₂,_for_each_H,_with_electrons_at_the_conduction_edge_eV": {"from charge 0 to +1": {"r²SCAN": -0.36, "HSE06": -0.06, "DD-PBE0": 0.22, "HISS": 0.2, "HSE06, relaxed": -0.01}, "from charge +2 to +1": {"r²SCAN": -0.38, "HSE06": -0.44, "DD-PBE0": -0.74, "HISS": -0.84}}, "notes": ["At charge 0, the program warns of unconfirmed_state in HISS.", "In HISS, the other charge is the stable one after that hop."], "note_on_the_runs": "A run of rough relaxations has up to four, with the time of all and the steps of the longest.", "run_times": ["rough r²SCAN relaxations of a search, in our DFT code, 54 runs (155 atoms): 88 to 2,524 s each on 4 vCPUs (AMD EPYC, AMD EPYC 9755, Intel Xeon).", "relaxations with a learned potential, and not DFT, 2 runs (155 atoms): 7 to 8 s each on one shared H100.", "r²SCAN relaxation and single point, in our DFT code, 6 runs (155 atoms): 206 to 772 s each on 8 vCPUs (AMD EPYC, AMD EPYC 9755, Intel Xeon).", "single points in HSE06, DD-PBE0, HISS, with the search for lower states, in our DFT code, 5 runs (155 atoms): 45 to 182 s each on one H100.", "HSE06 relaxation and single point, in our DFT code, 5 runs (155 atoms): 25 to 92 s each on one H100.", "r²SCAN force constants by finite differences, in our DFT code, 3 runs (155 atoms): 223 to 350 s each on 8 vCPUs (AMD EPYC, AMD EPYC 9755, Intel Xeon).", "the molecule O₂ in each method, in our DFT code (2 atoms): 53 s on one H200.", "the molecule H₂ in each method, in our DFT code (2 atoms): 69 s on one H200.", "single points in r²SCAN, HSE06, DD-PBE0, HISS, with the search for lower states, in our DFT code (155 atoms): 121 s on one H100.", "single points in HSE06, with the search for lower states, in our DFT code (155 atoms): 42 s on one H100."]}